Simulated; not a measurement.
{"formula": "Nb2NiRuSn2", "space_group": "I-42d", "property": "self-trapping of a carrier as a small polaron", "of": {"carrier": "electron"}, "method": {"name": "r²SCAN supercell at one k-point, searched from several distortions in PBEsol, with the carrier's self-interaction avoided by taking its energy from an orbital of the distorted, neutral cell and its forces from a run with a twentieth of it", "program": "VASP 6.6.1, with our DFT code for the permittivities", "known_error": "In 34 cases in oxides and halides, of which only three were free holes, it agreed with measurement on whether a carrier traps itself."}, "notes": ["A starting distortion around a single atom was calculated for Nb and Ni, and for no other element. The ions of Ni are kept low-spin, and the method hasn't been tested on them.", "The values leave out spin–orbit coupling.", "The remaining notes are on the crystal's structure and ground state.", "In an intermetallic compound, boride, carbide or silicide of a transition metal, the gap in r²SCAN can be too wide as well as too narrow."], "structure": {"cell": {"a": 6.085, "c": 12.134}, "sites": [["Nb", "8d", 0.2532, 0.25, 0.125], ["Ni", "4a", 0, 0, 0], ["Ru", "4b", 0, 0, 0.5], ["Sn", "8d", 0.7626, 0.25, 0.125]], "relaxed_in": "r²SCAN", "starting_structure": "a calculated one from the Open Quantum Materials Database"}, "values": {"trapping_energy_eV": 0.0}, "ground_state": {"method": "r²SCAN", "program": "our DFT code", "energy_above_hull_meV_per_atom": 0, "magnetic_order": "none"}, "notes_on_the_results": {"notes": ["The supercell has 60 atoms, and its images lie 11.4 Å apart. In that cell, at one mean-value k-point, away from Γ, VASP relaxed two starting distortions with PBEsol, in which none bound the electron, and then the likeliest of them with r²SCAN. In r²SCAN, at that k-point, the undistorted cell's lowest empty orbital is 50% on Nb, 33% on Ni, 10% on Sn and 8% on Ru, counting only what lies within spheres about the atoms, which would miss much of it if it is s-like.", "No self-trapped electron was found. From the likeliest starting structure it spread too far to count as localised in both functionals, even when the forces that it exerts on the atoms were artificially increased. So the trapping energy is given as 0. A large polaron, wider than the cell, isn't ruled out."]}, "run_times": {"this_property": ["Our DFT code, r²SCAN single point (12 atoms, 75 k-points): 10 s on 4 vCPUs (AMD EPYC).", "Our DFT code, r²SCAN DFPT Γ-point phonons, permittivity and Born charges with their ground state (12 atoms, 200 k-points, further k-points of its own for the field's response): 2.6 min on 16 vCPUs (AMD EPYC)."]}}